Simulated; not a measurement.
{"formula": "BeCdSn2As4", "space_group": "I-4", "property": "self-trapping of a carrier as a small polaron", "of": {"carrier": "electron"}, "method": {"name": "r²SCAN+rVV10 supercell at one k-point, searched from several distortions in PBEsol, with the carrier's self-interaction avoided by taking its energy from an orbital of the distorted, neutral cell and its forces from a run with a twentieth of it, and corrected for the cell's size", "program": "VASP 6.6.1, with our DFT code for the permittivities, and pydefect 0.10.1 for the correction", "known_error": "In 34 cases in oxides and halides, of which only three were free holes, it agreed with measurement on whether a carrier traps itself."}, "notes": ["A starting distortion around a single atom was calculated for Sn, and for no other element.", "Only a few of the crystal's bonds and sites were distorted, so a trap elsewhere isn't ruled out.", "The values leave out spin–orbit coupling.", "The remaining notes are on the crystal's structure and ground state.", "With spin–orbit coupling a gap in r²SCAN+rVV10 is usually too narrow, so it needn't be nearer the real one than the gap without."], "caution": "The crystal's structure or ground state is in some doubt; see the notes after the results.", "values": {"trapping_energy_eV": 0.0}, "structure": {"cell": {"a": 5.817, "c": 11.733}, "sites": [["Be", "2a", 0, 0, 0], ["Cd", "2c", 0, 0.5, 0.25], ["Sn", "2b", 0, 0, 0.5], ["Sn", "2d", 0, 0.5, 0.75], ["As", "8g", 0.2238, 0.2248, 0.8854]], "relaxed_in": "r²SCAN+rVV10", "starting_structure": "a calculated one from the Open Quantum Materials Database"}, "ground_state": {"method": "r²SCAN+rVV10", "program": "our DFT code", "energy_above_hull_meV_per_atom": 22, "magnetic_order": "none"}, "notes_on_the_results": {"notes": ["The supercell has 48 atoms, and its images lie 10.9 Å apart. In that cell, at one mean-value k-point, away from Γ, VASP relaxed three starting distortions with PBEsol, in which none bound the electron, and then the likeliest of them with r²SCAN+rVV10. In r²SCAN+rVV10, at that k-point, the undistorted cell's lowest empty orbital is 50% on As, 37% on Sn and 8% on Be, counting only what lies within spheres about the atoms, which would miss much of it if it is s-like.", "No self-trapped electron was found. Held on a row of Sn atoms, 7.15 to 8.24 Å apart, that runs right through the supercell and its images, it costs 0.54 eV more than a free electron at the conduction-band bottom, and is on the verge of spreading out. So the trapping energy is given as 0. A large polaron, wider than the cell, isn't ruled out.", "The remaining notes are on the crystal's structure and ground state.", "In r²SCAN+rVV10, a gap as narrow as this crystal's is often half the real one, or less."]}, "run_times": {"this_property": ["Our DFT code, r²SCAN single point, 2 runs (8 atoms): 9 s (4×4×4 k-mesh) and 15 s (200 k-points) on 4 vCPUs (AMD EPYC).", "Our DFT code, r²SCAN single point with band energies, 2 runs (8 atoms, 128 k-points): 10 s (bands at 3 k-points) and 24 s (bands at 97 k-points) on 4 vCPUs (AMD EPYC).", "Our DFT code, r²SCAN DFPT permittivity and Born charges with their ground state (8 atoms, 4×4×4 k-mesh): 3.2 min on 16 vCPUs (AMD EPYC).", "Our DFT code, r²SCAN DFPT Γ-point phonons with their ground state (8 atoms, 4×4×4 k-mesh): 11 min on 16 vCPUs (AMD EPYC).", "pydefect, finite-size charge corrections: 4 s on 4 vCPUs (AMD EPYC)."]}}